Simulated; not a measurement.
{"formula": "Mg8PtGa2", "space_group": "C2/m", "property": "Bader charges", "method": {"name": "r²SCAN, with Bader's analysis of the density", "program": "our DFT code", "known_error": "In our tests on over 100 crystals, our DFT code's and VASP's mean charges of an element differed by 0.01 e in the median, and by about 0.3 e at most, in perchlorates, where our DFT code's match a calculation with all the electrons."}, "notes": ["Sites are numbered by element in the order of the structure's list, and are given only where an element's atoms differ by 0.05 e or more.", "A Bader charge is not an oxidation state: in a salt it's usually smaller, and in an alloy it also counts how the atoms share the space.", "Our own script averages the atoms' charges, and gives any maximum of the density on a bond between two like atoms of a non-metal or metalloid to those atoms.", "Electrons between the atoms, as in an electride, count as an atom's unless the density has a maximum there.", "The values leave out spin–orbit coupling."], "structure": {"cell": {"a": 15.474, "b": 4.566, "c": 6.674, "beta": 114.01}, "sites": [["Mg", "4i", 0.1018, 0, 0.4307], ["Mg", "4i", 0.1603, 0, 0.9289], ["Mg", "4i", 0.3132, 0, 0.7385], ["Mg", "4i", 0.4798, 0, 0.2099], ["Pt", "2a", 0, 0, 0], ["Ga", "4i", 0.3211, 0, 0.3239]], "relaxed_in": "r²SCAN", "starting_structure": "a calculated one from the Alexandria database"}, "values": {"mean_charges_e": {"Mg": 1.44, "Pt": -4.8, "Ga": -3.37}, "charges_of_unlike_sites_e": {"Mg1": 1.42, "Mg2": 1.47, "Mg3": 1.43, "Mg4": 1.45}, "mean_basin_volumes_Å3": {"Mg": 7.8, "Pt": 56.6, "Ga": 48.3}}, "ground_state": {"method": "r²SCAN", "program": "our DFT code", "energy_above_hull_meV_per_atom": 23, "magnetic_order": "none"}, "run_times": {"this_property": ["Our DFT code, r²SCAN single point with Bader charges (11 atoms, 432 k-points): 17 s on 16 vCPUs (AMD EPYC)."]}}